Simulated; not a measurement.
{"formula": "Li2NbO3", "space_group": "P-1", "property": "band gap", "method": {"name": "HSE06, without phonons or spin–orbit coupling", "program": "dft", "known_error": "In our tests on 27 semiconductors to which it gave under 1 eV, HSE06 missed the measured gap by 0.2 eV on average."}, "notes": ["Coordinates of k are in the reciprocal axes of the conventional cell."], "caution": "The crystal's structure or ground state is in some doubt; see the notes after the results.", "structure": {"cell": {"a": 5.02, "b": 5.18, "c": 5.256, "alpha": 103.09, "beta": 115.57, "gamma": 102.06}, "sites": [["Li", "2i", 0.1218, 0.2276, 0.4559], ["Li", "2i", 0.2383, 0.7186, 0.2706], ["Nb", "2i", 0.4336, 0.2274, 0.091], ["O", "1a", 0, 0, 0], ["O", "1h", 0.5, 0.5, 0.5], ["O", "2i", 0.2087, 0.4953, 0.8638], ["O", "2i", 0.3222, 0.9811, 0.66]], "relaxed_in": "r²SCAN", "starting_structure": "a calculated one from the Materials Project"}, "values": {"band_gap_eV": 0.79, "gap_type": "direct", "valence_top_at": "zone-boundary point k = (0.5, 0, −0.5)", "conduction_bottom_at": "zone-boundary point k = (0.5, 0, −0.5)", "least_direct_gap_eV": 0.79}, "ground_state": {"method": "r²SCAN", "program": "dft", "energy_above_hull_meV_per_atom": 76, "band_gap_eV": 0.0, "magnetic_order": "none"}, "notes_on_the_results": {"notes": ["The structure was relaxed as a metal's, since r²SCAN leaves it no gap.", "The remaining notes are on the crystal's structure and ground state.", "The crystal's relaxation began in space group C2/c with 12 atoms in the primitive cell, and didn't keep that symmetry.", "The ground state's bands, in r²SCAN, touch or overlap only slightly, and that functional can close a real gap."]}, "run_times": {"this_property": ["HSE06 single point with band energies, 2 runs (12 atoms, 150 k-points): 32 s (bands at 6 k-points) and 41 s (bands at 7 k-points) on 16 vCPUs (Intel Xeon).", "HSE06 single point (12 atoms, 150 k-points): 1.9 min on 16 vCPUs (Intel Xeon).", "Together these used 49 vCPU-minutes."]}}